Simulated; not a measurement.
{"formula": "ZrRh3", "space_group": "Pm-3m", "property": "the elastic constants, and the bulk, shear and Young's moduli", "method": {"name": "small strains, starting from the crystal as relaxed in rev-vdW-DF2", "program": "VASP 6.6.1", "run_in": "rev-vdW-DF2", "as_run": ["VASP strained the relaxed crystal, in rev-vdW-DF2."], "in_general": "The cell is strained slightly along each independent direction, its atoms are relaxed, and the elastic constants are read from the stresses, in the ground state's own method and magnetic order. The moduli are Hill's means for a dense polycrystal at 0 K. They say how a perfect crystal gives at first, and nothing of when it yields or breaks. Our DFT code, VASP or ABINIT gives the forces and stresses, and our own scripts fit the constants to them. Outside our DFT code they also relax the atoms, and they correct VASP's stress for its cutoff."}, "notes": ["VASP strained the relaxed crystal, in rev-vdW-DF2."], "values": {"bulk_modulus_in_GPa": 225, "shear_modulus_in_GPa": 118, "Young's_modulus_in_GPa": 302}, "structure": {"cell": {"a": 3.933}, "sites": [["Zr", "1a", 0, 0, 0], ["Rh", "3c", 0, 0.5, 0.5]], "relaxed_in": "rev-vdW-DF2", "starting_structure": "a measured one from the Crystallography Open Database"}, "notes_on_the_results": {"notes": ["Elastic constants in GPa (atoms relaxed under strains of about 2%): C₁₁ = 336, C₁₂ = 169, C₄₄ = 150.", "A polycrystal, by Hill's mean: bulk modulus 225 GPa, shear modulus 118 GPa, Young's modulus 302 GPa, Poisson's ratio 0.28."]}, "run_times": {"this_calculation": ["The learned potential PET-OMat, finite-difference Hessian to precondition DFT's relaxation, 2 runs (4 atoms): 1 s each on 4 vCPUs (Intel Xeon).", "VASP, rev-vdW-DF2 relaxation in a fixed cell for the elastic constants, 2 runs (4 atoms, 19×19×19 k-mesh, 1 step): 5.0 to 6.0 min each on 16 vCPUs.", "Together these used 2.9 vCPU-hours."]}}